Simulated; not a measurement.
{"formula": "Na4Au2BiAs", "space_group": "Amm2", "property": "Bader charges", "method": {"name": "r²SCAN, with Bader's analysis of the density", "program": "our DFT code", "known_error": "In our tests on over 100 crystals, our DFT code's and VASP's mean charges of an element differed by 0.01 e in the median, and by about 0.3 e at most, in perchlorates, where our DFT code's match a calculation with all the electrons."}, "notes": ["A Bader charge is not an oxidation state: in a salt it's usually smaller, and in an alloy it also counts how the atoms share the space.", "Our own script averages the atoms' charges, and gives any maximum of the density on a bond between two like atoms of a non-metal or metalloid to those atoms.", "The values leave out spin–orbit coupling.", "The remaining notes are on the crystal's structure and ground state.", "The ground state's two gaps alone don't show whether spin–orbit coupling has inverted the bands.", "Without spin–orbit coupling, the gap in r²SCAN of a compound of Pb, Bi or Po can be far wider than the real one, as it is in PbTe and Bi₂Te₃.", "With spin–orbit coupling a gap in r²SCAN is usually too narrow, unless the bands are inverted, so it needn't be nearer the real one than the gap without."], "values": {"mean_charges_e": {"Na": 0.82, "Au": -0.64, "Bi": -0.99, "As": -0.99}, "mean_basin_volumes_Å3": {"Na": 10.5, "Au": 33.3, "Bi": 49.0, "As": 39.3}}, "structure": {"cell": {"a": 5.787, "b": 9.127, "c": 7.46}, "sites": [["Na", "4d", 0, 0.1744, 0], ["Na", "4e", 0.5, 0.1868, 0.315], ["Au", "4c", 0.2502, 0, 0.688], ["Bi", "2a", 0, 0, 0.3711], ["As", "2b", 0.5, 0, 0.9632]], "relaxed_in": "r²SCAN", "starting_structure": "a calculated one from the Open Quantum Materials Database"}, "ground_state": {"method": "r²SCAN", "program": "our DFT code", "energy_above_hull_meV_per_atom": 11, "magnetic_order": "none"}, "run_times": {"this_property": ["Our DFT code, r²SCAN single point with Bader charges (8 atoms, 200 k-points): 21 s on 4 vCPUs (Intel Xeon)."]}}